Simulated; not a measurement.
{"formula": "TlCu(SO4)(OH)", "space_group": "P2_1/m", "property": "electric field gradients and quadrupole couplings", "method": {"name": "r²SCAN+U+rVV10 (U = 3 eV on Cu)", "program": "dft", "known_error": "In our tests on 74 crystals, none a known magnet or with a U, 83 quadrupole couplings lay typically 10% from the measured ones, but small ones can be far off, and in four salts with nearly degenerate d orbitals Fe's Mössbauer splittings were mostly 1.6 to 3 times too large."}, "notes": ["The gradients are for atoms at rest. Vzz is the tensor's principal value of largest size. A coupling is the size of eQVzz/h, for the isotope's tabulated quadrupole moment Q (Stone, IAEA, INDC(NDS)-0833, 2021). A site's number counts its element's sites in the structure's order.", "Spin–orbit coupling is left out, which can move the gradients at and beside Tl. In our tests it moved some heavy elements' by next to nothing, and Bi's in Bi₂Se₃ by over half.", "We haven't compared a gradient at Tl with measurement, so the known error doesn't cover it.", "The gradients are those of the magnetic state, whose order, uneven filling of the orbitals or slight distortion can give a site a gradient or an asymmetry that the structure's symmetry forbids. Where it makes a site's atoms differ, the largest is given. An NQR line leaves out the hyperfine field of that order, which would split it.", "Our tests had no ²H. Where water or a CH₃, NH₃ or NH₄ group turns, a measured coupling is an average, and can be far smaller.", "The remaining notes are on the crystal's structure and ground state.", "In our tests on ten oxides and oxychlorides of divalent Cu, the gap in r²SCAN with a U missed measured ones by 0.4 eV on average, and was from 1.0 too narrow to 0.4 too wide.", "r²SCAN+U+rVV10 can choose the wrong magnetic order, or give one to a crystal that really has none.", "Where Cu is beyond divalent, the gap and the moments can be false: r²SCAN with a U gave both to LaCuO₃, whose films are paramagnetic metals (Wang et al., arXiv:2504.07369, 2025)."], "caution": "The crystal's structure or ground state is in some doubt; see the notes after the results.", "values": {"sites": {"Tl": {"Vzz_1e21_V_per_m2": -15.7, "asymmetry": 0.21}, "Cu": {"Vzz_1e21_V_per_m2": -16.4, "asymmetry": 0.68, "Vzz_axis": "at 87° to its shortest bond (to O)", "isotope": "63Cu", "quadrupole_coupling_size_MHz": 87.3, "highest_NQR_line_MHz": 46.9}, "H": {"Vzz_1e21_V_per_m2": 3.96, "asymmetry": 0.02, "isotope": "2H", "quadrupole_coupling_size_MHz": 0.274, "highest_NQR_line_MHz": 0.207}, "S": {"Vzz_1e21_V_per_m2": 3.44, "asymmetry": 0.24, "isotope": "33S", "quadrupole_coupling_size_MHz": 5.77, "highest_NQR_line_MHz": 2.92}, "O1": {"Vzz_1e21_V_per_m2": 9.08, "asymmetry": 0.45, "isotope": "17O", "quadrupole_coupling_size_MHz": 5.62, "highest_NQR_line_MHz": 1.62}, "O2": {"Vzz_1e21_V_per_m2": 12.9, "asymmetry": 0.0, "isotope": "17O", "quadrupole_coupling_size_MHz": 7.99, "highest_NQR_line_MHz": 2.4}, "O3": {"Vzz_1e21_V_per_m2": 14.1, "asymmetry": 0.35, "isotope": "17O", "quadrupole_coupling_size_MHz": 8.74, "highest_NQR_line_MHz": 2.56}, "O4": {"Vzz_1e21_V_per_m2": 13.2, "asymmetry": 0.11, "isotope": "17O", "quadrupole_coupling_size_MHz": 8.19, "highest_NQR_line_MHz": 2.45}}}, "structure": {"cell": {"a": 4.436, "b": 5.825, "c": 8.741, "beta": 94.59}, "sites": [["Tl", "2e", 0.1134, 0.25, 0.3962], ["Cu", "2a", 0, 0, 0], ["H", "2e", 0.4086, 0.25, 0.1041], ["S", "2e", 0.4816, 0.25, 0.7762], ["O", "2e", 0.1907, 0.25, 0.1088], ["O", "2e", 0.6508, 0.25, 0.639], ["O", "2e", 0.7047, 0.25, 0.9203], ["O", "4f", 0.2979, 0.0402, 0.7856]], "relaxed_in": "r²SCAN+U+rVV10 (U = 3 eV on Cu)", "starting_structure": "a measured one from the Crystallography Open Database"}, "ground_state": {"method": "r²SCAN+U+rVV10", "program": "dft", "energy_above_hull_meV_per_atom": 0, "magnetic_order": "ferromagnetic", "kind_of_order_is_decided_in_this_method": false}, "notes_on_the_results": {"notes": ["By Löwdin's projections, Cu's d orbitals hold 9.24 electrons, and dxy + dx²−y² − (dxz + dyz)/2 − dz² is −0.63, with z along the axis of Vzz. These counts move charge from anions to cations, so they compare only between sites with like neighbours, and to about 0.03 electron. A positive imbalance makes Vzz more positive, but uneven p orbitals, which aren't counted, often outweigh it.", "The remaining notes are on the crystal's structure and ground state.", "The magnetic order is undecided, since the lowest states are too close to rank with confidence.", "The electrons with a U may settle in several states, and this is the lowest that a search found in this cell."]}, "run_times": {"this_property": ["r²SCAN+U+rVV10 single point with electric field gradients (18 atoms, 216 k-points, spin-polarised): 36 s on 16 vCPUs (AMD EPYC).", "r²SCAN+U+rVV10 single point (18 atoms, 216 k-points, spin-polarised): 42 s on 16 vCPUs (AMD EPYC).", "Together these used 21 vCPU-minutes."]}}